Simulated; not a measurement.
{"series": "Cr through openings in monolayer GaS", "what_changes": "the opening", "about": "These values are gathered from the members' own records, and the series may have further members that aren't given here. A pair of members is compared in the methods that have both. The methods disagree on it if two put it in opposite orders, each by more than any stated margin, and it's otherwise too close to tell if one is within that margin. Signs are counted likewise. A percentage is null where the mean size is within the margin. Agreement between methods doesn't show that they're right.", "quantities": [{"quantity": "the barrier for one neutral atom to pass through, from where it lands on the upper face (0 where it falls into the opening; a low one can hide a deep trap, as it leaves out the energy to get away), in eV", "methods_and_checks": ["Plane-wave PAW DFT in our DFT code, on a neutral, free-standing sheet. r²SCAN+rVV10 (in TaS₂ and NbS₂, rev-vdW-DF2) relaxed the minima and paths, which the learned potential PET-MAD-S 1.6 proposed, and the other functionals are single points at its structures. The barriers are unchecked, as we found no measured one for a metal's passage through a known opening. Against related measurements, mostly on supported sheets or bulk crystals, r²SCAN+rVV10 missed two of our marks. Taking a top under the free atom's energy plus 0.3 eV as passable, it gave 4 of 5 reported outcomes (3 of them inferred with DFT's help), but not the only one that was blocked, Au at bilayer silica. For K on graphene it gave a binding 46% (0.46 eV) stronger, and a height just over 7% lower, than those on graphite, against marks of 25% and 7%. It met our marks on 6 bond lengths in graphene's holes (1.2% off on average; 4 are EXAFS fits of N-doped carbon powders) and on adatoms' sites and magnetism (5 of 6 right, but not Co's site). The search can miss a lower path or minimum. A second one, with other random starts and twice the effort, moved 5 of 58 random cases' barriers by over 0.1 eV: one down by 0.4 eV (53%), and four up by 8 to 14%. Another learned potential led DFT to a barrier over 0.1 eV lower in 2 of 27 (by 4 to 5%), and to such a deeper minimum in 1 of 28 (by 7% of its binding). Cells about twice as large moved 10 barriers by 0.05 eV on average (1.5% of their mean, but 45% of the smallest), and their binding energies by up to 7%, though the cases that depend most on the k-mesh weren't among them. In 4 cases VASP, on the same structures, differed by up to 0.02 eV in the barrier (at most 8%) and up to 0.13 eV in the binding energy (29% of that one)."], "members": [{"member": "no defect", "r²SCAN+rVV10": 1.12, "HSE06+rVV10": 1.27, "rev-vdW-DF2": 0.92, "RPBE": 1.09}, {"member": "one S vacancy in the upper face", "note": "A trap lies on the path, out of which the atom has to climb about 3.0 eV in r²SCAN+rVV10, more than the barrier from above. On the way from below the atom meets a trap, out of which it has to climb about 1.8 eV in r²SCAN+rVV10, more than the barrier from that side.", "r²SCAN+rVV10": 2.54, "HSE06+rVV10": 2.66, "rev-vdW-DF2": 1.96, "RPBE": 2.01}], "agreement": {"margin": 0.1, "all methods": {"on_each_member's_sign": {"agree": 2, "disagree": 0}, "on_each_pair's_order": {"agree": 1, "disagree": 0}}, "HSE06+rVV10 against r²SCAN+rVV10": {"on_each_member's_sign": {"agree": 2, "disagree": 0}, "on_each_pair's_order": {"agree": 1, "disagree": 0}, "mean_difference": 0.135, "mean_absolute_difference_as_percent_of_the_mean_size": 7.4, "mean_absolute_difference_in_changes_between_members_as_percent_of_their_mean_size": 2.1}, "rev-vdW-DF2 against r²SCAN+rVV10": {"on_each_member's_sign": {"agree": 2, "disagree": 0}, "on_each_pair's_order": {"agree": 1, "disagree": 0}, "mean_difference": -0.39, "mean_absolute_difference_as_percent_of_the_mean_size": 21.3, "mean_absolute_difference_in_changes_between_members_as_percent_of_their_mean_size": 26.8}, "RPBE against r²SCAN+rVV10": {"on_each_member's_sign": {"agree": 2, "disagree": 0}, "on_each_pair's_order": {"agree": 1, "disagree": 0}, "mean_difference": -0.28, "mean_absolute_difference_as_percent_of_the_mean_size": 15.3, "mean_absolute_difference_in_changes_between_members_as_percent_of_their_mean_size": 35.2}}}, {"quantity": "the atom's binding energy in the deepest minimum that was found at the opening with the sheet's atoms in their places, from the free atom (positive where it binds), in eV", "methods_and_checks": ["Plane-wave PAW DFT in our DFT code, on a neutral, free-standing sheet. r²SCAN+rVV10 (in TaS₂ and NbS₂, rev-vdW-DF2) relaxed the minima and paths, which the learned potential PET-MAD-S 1.6 proposed, and the other functionals are single points at its structures. The barriers are unchecked, as we found no measured one for a metal's passage through a known opening. Against related measurements, mostly on supported sheets or bulk crystals, r²SCAN+rVV10 missed two of our marks. Taking a top under the free atom's energy plus 0.3 eV as passable, it gave 4 of 5 reported outcomes (3 of them inferred with DFT's help), but not the only one that was blocked, Au at bilayer silica. For K on graphene it gave a binding 46% (0.46 eV) stronger, and a height just over 7% lower, than those on graphite, against marks of 25% and 7%. It met our marks on 6 bond lengths in graphene's holes (1.2% off on average; 4 are EXAFS fits of N-doped carbon powders) and on adatoms' sites and magnetism (5 of 6 right, but not Co's site). The search can miss a lower path or minimum. A second one, with other random starts and twice the effort, moved 5 of 58 random cases' barriers by over 0.1 eV: one down by 0.4 eV (53%), and four up by 8 to 14%. Another learned potential led DFT to a barrier over 0.1 eV lower in 2 of 27 (by 4 to 5%), and to such a deeper minimum in 1 of 28 (by 7% of its binding). Cells about twice as large moved 10 barriers by 0.05 eV on average (1.5% of their mean, but 45% of the smallest), and their binding energies by up to 7%, though the cases that depend most on the k-mesh weren't among them. In 4 cases VASP, on the same structures, differed by up to 0.02 eV in the barrier (at most 8%) and up to 0.13 eV in the binding energy (29% of that one)."], "members": [{"member": "no defect", "r²SCAN+rVV10": 0.9, "HSE06+rVV10": 0.55, "rev-vdW-DF2": 1.29, "RPBE": 0.65}, {"member": "one S vacancy in the upper face", "r²SCAN+rVV10": 2.9, "HSE06+rVV10": 2.3, "rev-vdW-DF2": 3.36, "RPBE": 2.66}], "agreement": {"margin": 0.1, "all methods": {"on_each_member's_sign": {"agree": 2, "disagree": 0}, "on_each_pair's_order": {"agree": 1, "disagree": 0}}, "HSE06+rVV10 against r²SCAN+rVV10": {"on_each_member's_sign": {"agree": 2, "disagree": 0}, "on_each_pair's_order": {"agree": 1, "disagree": 0}, "mean_difference": -0.475, "mean_absolute_difference_as_percent_of_the_mean_size": 25.0, "mean_absolute_difference_in_changes_between_members_as_percent_of_their_mean_size": 12.5}, "rev-vdW-DF2 against r²SCAN+rVV10": {"on_each_member's_sign": {"agree": 2, "disagree": 0}, "on_each_pair's_order": {"agree": 1, "disagree": 0}, "mean_difference": 0.425, "mean_absolute_difference_as_percent_of_the_mean_size": 22.4, "mean_absolute_difference_in_changes_between_members_as_percent_of_their_mean_size": 3.5}, "RPBE against r²SCAN+rVV10": {"on_each_member's_sign": {"agree": 2, "disagree": 0}, "on_each_pair's_order": {"agree": 1, "disagree": 0}, "mean_difference": -0.245, "mean_absolute_difference_as_percent_of_the_mean_size": 12.9, "mean_absolute_difference_in_changes_between_members_as_percent_of_their_mean_size": 0.5}}}]}